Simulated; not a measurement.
{"formula": "La5Si3", "space_group": "I4/mcm", "property": "electron–phonon coupling and superconductivity", "method": {"name": "An attempt at harmonic phonons and their coupling to the electrons by linear response in r²SCAN, without spin–orbit coupling", "program": "dft", "known_error": "In our tests, several metals that have been made had an imaginary phonon in PBEsol, and of the 48 that didn't, three had one in r²SCAN."}, "notes": ["The run wasn't on the structure given, but on the one to which it relaxes again in r²SCAN without moments.", "The remaining notes are on the crystal's structure and ground state.", "r²SCAN can give a metal moments that are too large, or that the real one lacks, and can choose the wrong order."], "caution": "The crystal's structure or ground state is in some doubt; see the notes after the results.", "values": {"electron_phonon_coupling_lambda": null, "superconducting_temperature_K": null}, "structure": {"cell": {"a": 8.035, "c": 14.037}, "sites": [["La", "4c", 0, 0, 0], ["La", "16l", 0.1789, 0.6789, 0.1471], ["Si", "4a", 0, 0, 0.25], ["Si", "8h", 0.3887, 0.8887, 0]], "relaxed_in": "r²SCAN", "starting_structure": "a measured one from the Crystallography Open Database"}, "ground_state": {"method": "r²SCAN", "program": "dft", "energy_above_hull_meV_per_atom": 0, "magnetic_order": "ferromagnetic"}, "notes_on_the_results": {"notes": ["No value is given. The ground state has moments, which a run in PBEsol didn't keep, and this calculation is of the crystal without them.", "In r²SCAN it has an imaginary harmonic phonon, of 5.4i meV at Γ. The crystal may distort, or be held by its atoms' own motion, or the functional may be wrong. In that phonon, La has 100% of the atoms' mean square displacement. That displacement is 95% along c. Of the mean square motion between La and its nearest neighbours (Si and La), 33% is along the bonds and the rest across them.", "The remaining notes are on the crystal's structure and ground state.", "Learned potentials relaxed some other structures of this formula and put them higher, and DFT didn't calculate them, so one may still be lower."]}, "run_times": {"this_property": ["r²SCAN single point, 2 runs (16 atoms): 13 s (3×3×3 k-mesh) and 49 s (200 k-points) on 4 vCPUs (Intel Xeon).", "r²SCAN relaxation (16 atoms, 5×5×5 k-mesh, 5 steps): 18 s on 16 vCPUs (Intel Xeon).", "r²SCAN DFPT electron–phonon coupling with its ground state, Boltzmann resistivity and Eliashberg equations, stopped early after an imaginary phonon (16 atoms, 108 k-points, 4-point q-mesh): 7.1 min on 60 vCPUs (Intel Xeon).", "Together these used 7.2 vCPU-hours."]}}